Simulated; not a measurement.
{"formula": "AgMn(PO4)2", "space_group": "C2/m", "property": "band gap", "method": {"name": "HSE06, without phonons or spin–orbit coupling", "program": "our DFT code", "known_error": "In our tests on 44 magnetic insulators of 3d metals, HSE06 missed the measured gap, mostly an edge of absorption, by 0.7 eV on average, and was usually too wide."}, "notes": ["Whether the gap is direct is judged in the zone of the magnetic cell, which is twice as large as the crystal's primitive cell and folds its bands.", "HSE06 can hold up moments and open a false gap in a compound that is really a metal, as many with one d electron or a mixed valence are.", "The remaining notes are on the crystal's structure and ground state.", "r²SCAN+U can choose the wrong magnetic order, or give one to a crystal that really has none."], "structure": {"cell": {"a": 7.857, "b": 5.169, "c": 6.829, "beta": 93.26}, "sites": [["Ag", "2a", 0, 0, 0], ["Mn", "2c", 0, 0, 0.5], ["P", "4i", 0.3451, 0, 0.2826], ["O", "4i", 0.2299, 0, 0.4546], ["O", "4i", 0.2585, 0, 0.0793], ["O", "8j", 0.0374, 0.2556, 0.7007]], "relaxed_in": "r²SCAN+U (U = 1.7 eV on Mn)", "starting_structure": "a calculated one, made by putting other elements into a structure from the Materials Project or the Crystallography Open Database and relaxing it with the learned potential PET-OMat"}, "values": {"band_gap_eV": 1.77, "gap_type": "direct", "least_direct_gap_eV": 1.77, "sizes_of_the_largest_moments_within_atomic_spheres_μB": {"Mn": 2.6, "Ag": 0.55}}, "ground_state": {"method": "r²SCAN+U", "program": "our DFT code", "energy_above_hull_meV_per_atom": 16, "band_gap_eV": 0.44, "magnetic_order": "antiferromagnetic"}, "repeats": [{"of": "a hybrid functional", "report": ["VASP repeated HSE06 on the ground state's structure, at the same band edges, and found a gap of 1.78 eV. It ran on a coarse k-mesh. Its gap is corrected by the change in our DFT code's from that mesh to a finer one, which is −0.01 eV and is included in that figure.", "Moments in HSE06: Ag 0.56 (0.48 before), Mn 2.58 (2.60 before) μB, with a net moment of 0.00 μB per formula unit."], "run_times": {"this_calculation": ["Our DFT code, HSE06 single point with band energies (24 atoms, 4 k-points, bands at 1 k-point, spin-polarised): 14 s on 16 vCPUs (AMD EPYC)."]}}], "run_times": {"this_property": ["Our DFT code, HSE06 single point with band energies (24 atoms, 24 k-points, bands at 4 k-points, spin-polarised): 52 s on 16 vCPUs (AMD EPYC)."]}}